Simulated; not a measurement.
{"formula": "Na3U4O12", "space_group": "R-3", "property": "refractive index and optical absorption", "method": {"name": "r²SCAN+U by independent particles, moved to HSE06's gap, without excitons, local fields, phonons or spin–orbit coupling", "program": "dft", "known_error": "We have no test on magnets, and in our tests on 54 other crystals with direct gaps over 1.2 eV, it missed the refractive index measured below the gap by 3% on average."}, "notes": ["In a magnet one shift for all transitions is crude, and those within an ion's own shell, which colour many such crystals, are missing. With uranium, spin–orbit coupling could lower the edge by anything from almost nothing to about 1.2 eV, and no value from this spectrum is corrected for that. If p, d or f levels of uranium form a band edge, spin–orbit coupling mixes them, which can brighten a weak or forbidden transition, though not one that parity forbids, and can shrink the spread between polarisations. r²SCAN+U misplaces the f levels of uranium, so the transitions from or to them are unreliable.", "Spin–orbit coupling, which is left out, splits a partly filled f shell, and may change the gap and this spectrum markedly.", "The onsets share the error of HSE06's gap. We have no test on such magnets, and in our tests on four magnetic dioxides of actinides HSE06 missed the measured gap by 0.3 eV on average.", "The remaining notes are on the crystal's structure and ground state.", "The ground state's moments on uranium are the spins alone, without the orbital moments that spin–orbit coupling brings. The real moments on uranium, and their order, may be quite different, or they may vanish.", "In our tests on UO₂, CeO₂ and CeF₃, the gap in r²SCAN+U was about 1 to 3 eV too narrow (against the measured gaps in Chen and Kaltsoyannis, J. Phys. Chem. C 126, 11426, 2022; Lukens et al., Chemical Science, 2023; and Itoh et al., Journal of Luminescence, 2009).", "With spin–orbit coupling a gap in r²SCAN+U is usually too narrow, so it needn't be nearer the real one than the gap without.", "r²SCAN+U can choose the wrong magnetic order, or give one to a crystal that really has none.", "With a U, an order of the f orbitals can distort a crystal far more than it really does."], "caution": "Some of these results are doubtful; see the notes after them.", "values": {"refractive_index_at_long_wavelengths": 2.03, "electronic_permittivity": 4.13, "refractive_index_at_589_nm": 2.09, "birefringence_at_long_wavelengths": 0.001, "birefringence_at_589_nm": 0.001, "abbe_number": 25, "onset_of_direct_absorption_at_1_per_μm_eV": 4.48, "onset_above_band_gap_eV": 1.57, "onset_of_direct_absorption_at_10_per_μm_eV": 4.7, "direct_absorption_at_589_nm_per_μm": 0, "efficiency_of_an_ideal_solar_cell_0.5_μm_thick_by_direct_absorption_percent": 0.9}, "structure": {"cell": {"a": 11.681, "c": 7.191}, "sites": [["Na", "9d", 0.5, 0, 0.5], ["U", "3a", 0, 0, 0], ["U", "9e", 0.5, 0, 0], ["O", "18f", 0.0306, 0.2682, 0.5598], ["O", "18f", 0.0354, 0.1629, 0.1604]], "relaxed_in": "r²SCAN+U (U = 1 eV on uranium)", "starting_structure": "a calculated one from the Alexandria database"}, "ground_state": {"method": "r²SCAN+U", "program": "dft", "energy_above_hull_meV_per_atom": 11, "magnetic_order": "antiferromagnetic"}, "notes_on_the_results": {"notes": ["Every transition is moved up by 1.44 eV, which makes the least direct gap 2.91 eV, as in HSE06. That is also its band gap.", "The transition across r²SCAN+U's least direct gap is forbidden or nearly so: its Kane energy 2|p|²/m is under 0.01 eV. The first transition at that point whose mean Kane energy is 1 eV or more lies 2.00 eV higher.", "Direct absorption that is under 1 per μm, but can still matter in a thick piece, begins at the least direct gap of 2.91 eV.", "Some polarisation reaches 1 per μm at 2.94 eV, but from 3.49 to 4.46 eV none does, and only at 4.50 eV do they all. By axis, it is first reached at 2.94 eV across c and 3.42 eV along c. In between, the strongest absorption falls back to 0.00 per μm, at 3.12 eV.", "Up to 10 eV, the mean ε₂, smoothed by 0.1 eV, has peaks of 4.4 at 6.0 eV and 5.8 at 7.4 eV.", "Sunlight (AM1.5G) offers 2.4 mA/cm² above the band gap of 2.91 eV, of which a film 500 nm thick on a mirror, with no reflection at its front, absorbs 0.4. With only the radiative loss of a perfect absorber with that gap, a film's efficiency would be 0.9%.", "A weaker band lies below the main absorption, and the onset at 1 per μm may be either's.", "The remaining notes are on the crystal's structure and ground state.", "The crystal's relaxation began in space group Im-3 with 19 atoms in the primitive cell, and didn't keep that symmetry.", "The ground state's band edges weren't searched for again with spin–orbit coupling, so its gap with that may be too wide."]}, "run_times": {"this_property": ["HSE06 single point with band energies, 2 runs (38 atoms, 16 k-points, bands at 4 k-points, spin-polarised): 9.0 to 10 min each on 32 vCPUs.", "PBEsol+U single point, 2 runs (38 atoms, 4 k-points, spin-polarised): 26 to 96 s each on 4 vCPUs.", "PBEsol+U search for the lowest filling of the orbitals (38 atoms, 4 k-points, spin-polarised, light settings): 1.9 min on 4 vCPUs (AMD EPYC).", "r²SCAN+U single point with independent-particle optics, 2 runs (38 atoms, 90 k-points, spin-polarised): 3.6 min (1 k-point for the optics, 145 empty bands) and 1.7 h (215 empty bands, k·p interpolation between the k-points) on 16 vCPUs (AMD EPYC).", "Together these used 38 vCPU-hours."]}}